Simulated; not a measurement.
{"material": "amorphous Si₂Tb₂O₇ on InP", "family": "amorphous insulators on silicon, germanium and other cubic channels", "design": {"channel": "InP", "host": "Si", "guest": "Tb", "share": 0.5, "nitrogen": 0}, "what": "one cell of amorphous Si₂Tb₂O₇", "formula": "Tb20O70Si20", "method": "Quenched from the melt with the learned potential PET-MAD, which also gave the vibrations, and relaxed with its cell in r²SCAN (our DFT code). The gap with vibrations is from one snapshot, so its difference from the gap at rest is noisy. A gap is at Γ. It passes over one filled level for every 20 anions, and up to as many empty ones that are spread over fewer than ten atoms. The optical permittivity is from r²SCAN in VASP.", "check_against_measurements": {"summary": "This method failed its check, against internal photoemission from one group on 12 channels and photoemission from seven groups on silicon. Between channels, a change in the insulator's conduction edge over the channel's valence edge was 0.68 eV off (root mean square), where 0.5 was allowed and predicting no change gives 0.70. A change of insulator was 0.69 eV off for electrons, against 0.64, and 0.87 for holes, against 0.92. Without silica, both were about twice as far off as predicting no change. Against internal photoemission, the conduction edges of insulators other than silica lay 0.5 eV too low on silicon, on average, and 0.5 eV too high on germanium. Barriers for holes were 0.7 eV too high on average, and Al₂O₃'s and HfO₂'s on silicon 0.9 to 2.3 eV too high. Nine of the alloy channels weren't compared, SiGe among them. The channel's gap, which the barrier for electrons subtracts, is unchecked, as are the density, the permittivity and the bonds.", "properties": {}}, "known_limit": "Where our DFT code holds a lanthanide's 4f shell in the core, it uses pslibrary's PAW files with an added f projector. That projector was set by agreement with VASP, so a repeat in VASP isn't wholly independent.", "caveats": ["The learned potential treated Tb as Y. DFT has Tb with its 4f shell in the core, so the edges leave out any 4f levels.", "By our own rule, a cell is partly crystallised if its cations' strongest Bragg peak is over half a perfect crystal's. Glassy ones have 0.15 to 0.4 of it, and some lie between.", "The hybrid's gaps of these glasses can miss those of real films by about 2 eV either way. Silica's is 9.9 eV against a measured 8.9 (Afanas'ev and Stesmans, 2000)."], "quench_ps": 13.8, "partly_crystallised": false, "density_g_cm3": 5.335, "optical_permittivity_zz": 3.017, "gap_ev": {"r2scan": 4.593, "hse06": 5.627, "dielectric_dependent_pbe0": 7.128, "dielectric_dependent_pbe0_with_vibrations": 6.891}, "cations": {"Si": {"anions_around": 4.0, "median_bond_angstrom": 1.625}, "Tb": {"anions_around": 6.75, "median_bond_angstrom": 2.335}}, "largest_force_left_ev_angstrom": 0.016, "structure_from_learned_potential": {"lattice_angstrom": [[11.593, 0.0, 0.0], [0.0, 11.593, 0.0], [0.0, 0.0, 11.593]], "sites_fractional": [["O", 0.8138, 0.2042, 0.3143], ["Si", 0.9941, 0.8661, 0.7071], ["O", 0.6835, 0.209, 0.7783], ["O", 0.8952, 0.3735, 0.8316], ["Si", 0.4852, 0.7572, 0.7458], ["O", 0.7973, 0.5497, 0.7472], ["Si", 0.4851, 0.7886, 0.0825], ["O", 0.0576, 0.8627, 0.8324], ["O", 0.342, 0.5309, 0.0408], ["Tb", 0.4234, 0.5263, 0.6355], ["O", 0.5429, 0.6904, 0.3715], ["Tb", 0.1251, 0.5722, 0.3034], ["O", 0.1536, 0.2315, 0.9121], ["Tb", 0.0673, 0.8979, 0.43], ["O", 0.5594, 0.6547, 0.798], ["O", 0.1446, 0.2731, 0.4554], ["O", 0.9517, 0.314, 0.0413], ["Tb", 0.6649, 0.3617, 0.1238], ["Si", 0.0912, 0.1713, 0.5431], ["O", 0.0713, 0.0849, 0.0698], ["O", 0.6112, 0.3028, 0.3011], ["Si", 0.6931, 0.2265, 0.3853], ["Si", 0.6963, 0.911, 0.007], ["O", 0.5302, 0.8259, 0.2066], ["Tb", 0.9783, 0.6191, 0.5585], ["O", 0.732, 0.7086, 0.2419], ["O", 0.256, 0.0029, 0.7874], ["O", 0.0828, 0.4802, 0.4718], ["Si", 0.248, 0.5454, 0.937], ["Tb", 0.1782, 0.3582, 0.7787], ["O", 0.8733, 0.4623, 0.5169], ["O", 0.5684, 0.8433, 0.6647], ["Tb", 0.8256, 0.1335, 0.6602], ["O", 0.7104, 0.0135, 0.9077], ["O", 0.6181, 0.5977, 0.5618], ["Tb", 0.3195, 0.1204, 0.6419], ["O", 0.4726, 0.994, 0.5187], ["Tb", 0.7157, 0.4419, 0.6134], ["O", 0.6908, 0.0105, 0.6103], ["Tb", 0.2324, 0.8121, 0.7652], ["O", 0.1394, 0.8721, 0.0667], ["Si", 0.8002, 0.6191, 0.3287], ["Tb", 0.4203, 0.3453, 0.3198], ["O", 0.7668, 0.4971, 0.074], ["O", 0.3074, 0.5039, 0.8174], ["O", 0.2162, 0.6878, 0.9317], ["O", 0.7385, 0.9601, 0.128], ["Tb", 0.0805, 0.066, 0.8614], ["Tb", 0.1364, 0.2727, 0.0905], ["O", 0.4223, 0.2017, 0.4584], ["O", 0.5485, 0.8889, 0.0039], ["O", 0.4245, 0.047, 0.2922], ["O", 0.6756, 0.8786, 0.3765], ["Si", 0.8859, 0.2712, 0.9277], ["O", 0.3772, 0.7105, 0.6653], ["O", 0.5477, 0.4076, 0.6901], ["O", 0.2667, 0.4472, 0.3644], ["O", 0.5467, 0.1655, 0.9536], ["O", 0.7542, 0.2406, 0.9851], ["O", 0.2983, 0.2229, 0.2086], ["O", 0.4886, 0.0568, 0.7271], ["O", 0.6973, 0.5224, 0.3584], ["O", 0.9135, 0.5604, 0.2737], ["Si", 0.9201, 0.5132, 0.8061], ["O", 0.1514, 0.6589, 0.1427], ["O", 0.9969, 0.945, 0.2444], ["Si", 0.322, 0.0832, 0.2014], ["Tb", 0.7115, 0.6193, 0.9192], ["Si", 0.5575, 0.9817, 0.634], ["O", 0.2062, 0.0084, 0.243], ["O", 0.48, 0.4794, 0.444], ["O", 0.9185, 0.5877, 0.9229], ["O", 0.7226, 0.2683, 0.5149], ["O", 0.9119, 0.1586, 0.8519], ["O", 0.3463, 0.7867, 0.0836], ["Si", 0.0983, 0.9775, 0.1538], ["Tb", 0.7587, 0.8314, 0.5467], ["Si", 0.6767, 0.1486, 0.904], ["Tb", 0.5018, 0.3125, 0.8316], ["O", 0.4126, 0.8368, 0.8357], ["O", 0.9552, 0.1936, 0.5263], ["O", 0.3456, 0.0487, 0.0705], ["O", 0.8942, 0.7747, 0.6701], ["O", 0.3454, 0.2513, 0.7675], ["O", 0.1024, 0.8286, 0.6203], ["O", 0.267, 0.4143, 0.5962], ["O", 0.8299, 0.6864, 0.4472], ["O", 0.1585, 0.0546, 0.5098], ["Si", 0.1984, 0.4031, 0.4776], ["Si", 0.4856, 0.0865, 0.411], ["Si", 0.583, 0.5708, 0.4296], ["Tb", 0.956, 0.5034, 0.0875], ["O", 0.6248, 0.1015, 0.3869], ["O", 0.0592, 0.3994, 0.2257], ["O", 0.1412, 0.4616, 0.9684], ["O", 0.0336, 0.5195, 0.7259], ["O", 0.5011, 0.4574, 0.1785], ["O", 0.955, 0.0001, 0.6957], ["Si", 0.2107, 0.7528, 0.0622], ["Si", 0.6223, 0.7795, 0.2976], ["O", 0.7462, 0.7914, 0.9633], ["O", 0.1332, 0.1998, 0.6736], ["Si", 0.4788, 0.5246, 0.0591], ["Tb", 0.9454, 0.348, 0.3957], ["Tb", 0.4178, 0.0159, 0.9069], ["Tb", 0.8118, 0.9989, 0.2941], ["O", 0.0814, 0.7116, 0.4157], ["O", 0.8893, 0.9369, 0.4582], ["O", 0.5533, 0.4469, 0.968], ["O", 0.5321, 0.6574, 0.0508]]}, "structure_after_r2scan": {"lattice_angstrom": [[11.401, -0.382, 0.328], [-0.382, 11.394, 0.139], [0.328, 0.139, 11.67]], "sites_fractional": [["O", 0.814, 0.2023, 0.2916], ["Si", 0.989, 0.8643, 0.7066], ["O", 0.7323, 0.2074, 0.7391], ["O", 0.9402, 0.3806, 0.8418], ["Si", 0.4799, 0.7466, 0.7535], ["O", 0.7946, 0.5263, 0.7698], ["Si", 0.4733, 0.7862, 0.1014], ["O", 0.0526, 0.8568, 0.8284], ["O", 0.3203, 0.5221, 0.0634], ["Tb", 0.4341, 0.5057, 0.6609], ["O", 0.5476, 0.6585, 0.3916], ["Tb", 0.1438, 0.5805, 0.2954], ["O", 0.2096, 0.2502, 0.9128], ["Tb", 0.0718, 0.9089, 0.4227], ["O", 0.5544, 0.6485, 0.8053], ["O", 0.2154, 0.2925, 0.4738], ["O", 0.9415, 0.3133, 0.057], ["Tb", 0.6476, 0.3525, 0.1088], ["Si", 0.1162, 0.1896, 0.5309], ["O", 0.0762, 0.0897, 0.07], ["O", 0.6029, 0.293, 0.2912], ["Si", 0.6907, 0.2199, 0.365], ["Si", 0.6889, 0.9227, 0.9993], ["O", 0.519, 0.8028, 0.2271], ["Tb", 0.9851, 0.6244, 0.5556], ["O", 0.7312, 0.6977, 0.2429], ["O", 0.264, 0.0046, 0.7866], ["O", 0.0799, 0.4746, 0.4587], ["Si", 0.243, 0.5447, 0.9501], ["Tb", 0.1558, 0.3717, 0.7699], ["O", 0.8711, 0.4636, 0.5395], ["O", 0.565, 0.8351, 0.6629], ["Tb", 0.8459, 0.111, 0.6043], ["O", 0.6854, 0.0259, 0.8958], ["O", 0.632, 0.5772, 0.5793], ["Tb", 0.3266, 0.1338, 0.6326], ["O", 0.4671, 0.9641, 0.5052], ["Tb", 0.7137, 0.3998, 0.6471], ["O", 0.6868, 0.0032, 0.5838], ["Tb", 0.2293, 0.8079, 0.7563], ["O", 0.1402, 0.8814, 0.0502], ["Si", 0.8053, 0.6181, 0.3299], ["Tb", 0.4072, 0.3364, 0.3393], ["O", 0.7582, 0.4981, 0.077], ["O", 0.312, 0.4948, 0.8399], ["O", 0.2229, 0.6886, 0.934], ["O", 0.7386, 0.973, 0.1146], ["Tb", 0.0894, 0.0597, 0.8664], ["Tb", 0.135, 0.283, 0.0928], ["O", 0.4326, 0.1793, 0.4597], ["O", 0.5383, 0.893, 0.0221], ["O", 0.4174, 0.0388, 0.2849], ["O", 0.6756, 0.8626, 0.3772], ["Si", 0.8953, 0.2739, 0.9357], ["O", 0.373, 0.6939, 0.6787], ["O", 0.5494, 0.3984, 0.7506], ["O", 0.2912, 0.4883, 0.3748], ["O", 0.5416, 0.1851, 0.9053], ["O", 0.7485, 0.255, 0.9563], ["O", 0.2966, 0.2219, 0.2105], ["O", 0.4884, 0.0548, 0.7063], ["O", 0.7096, 0.5071, 0.3704], ["O", 0.9181, 0.5563, 0.2778], ["Si", 0.9266, 0.5247, 0.8149], ["O", 0.1131, 0.6631, 0.1297], ["O", 0.9868, 0.932, 0.2373], ["Si", 0.3215, 0.0832, 0.196], ["Tb", 0.7057, 0.6189, 0.9227], ["Si", 0.5509, 0.9712, 0.6175], ["O", 0.1997, 0.9993, 0.238], ["O", 0.4957, 0.438, 0.4776], ["O", 0.9183, 0.6033, 0.9268], ["O", 0.7327, 0.2645, 0.488], ["O", 0.9383, 0.1594, 0.8794], ["O", 0.3305, 0.782, 0.1062], ["Si", 0.0941, 0.9753, 0.1475], ["Tb", 0.7489, 0.8152, 0.5508], ["Si", 0.678, 0.1666, 0.8653], ["Tb", 0.4185, 0.3225, 0.8731], ["O", 0.4106, 0.8304, 0.8403], ["O", 0.9884, 0.2123, 0.4872], ["O", 0.3549, 0.0585, 0.065], ["O", 0.8849, 0.7695, 0.6713], ["O", 0.3413, 0.3, 0.7085], ["O", 0.0989, 0.8344, 0.6138], ["O", 0.2424, 0.4763, 0.6093], ["O", 0.8407, 0.6938, 0.4391], ["O", 0.1732, 0.0676, 0.5012], ["Si", 0.2098, 0.4371, 0.4853], ["Si", 0.4829, 0.0648, 0.4015], ["Si", 0.5961, 0.5427, 0.4523], ["Tb", 0.9561, 0.5123, 0.0897], ["O", 0.625, 0.0859, 0.3699], ["O", 0.071, 0.4073, 0.225], ["O", 0.1233, 0.4652, 0.9733], ["O", 0.0409, 0.5541, 0.7286], ["O", 0.4879, 0.4581, 0.1976], ["O", 0.9544, 0.9995, 0.702], ["Si", 0.1987, 0.7563, 0.058], ["Si", 0.6178, 0.7574, 0.3071], ["O", 0.735, 0.8044, 0.9511], ["O", 0.121, 0.2034, 0.67], ["Si", 0.4619, 0.5226, 0.0805], ["Tb", 0.921, 0.3676, 0.3892], ["Tb", 0.4296, 0.0094, 0.8995], ["Tb", 0.8063, 0.996, 0.2845], ["O", 0.0946, 0.7208, 0.4072], ["O", 0.8886, 0.9578, 0.4668], ["O", 0.5313, 0.4466, 0.9862], ["O", 0.5165, 0.6587, 0.0592]]}, "run_times": ["r²SCAN and HSE06 on the channel's crystal in our DFT code (8 atoms): 28 s on 16 vCPUs (AMD EPYC).", "melt, quench and vibrations of the glass with PET-MAD, 6 runs (110 atoms): 1,655 to 3,302 s each on 4 vCPUs (AMD EPYC).", "r²SCAN relaxation of the glass in our DFT code, 6 runs (110 atoms): 213 to 869 s each on 16 vCPUs (AMD EPYC, Intel Xeon).", "levels of the glass in our DFT code, once with HSE06 and twice with dielectric-dependent PBE0, 6 runs (110 atoms): 219 to 631 s each on 16 vCPUs (AMD EPYC, Intel Xeon).", "melt and quench of the insulator on the channel with PET-MAD, 10 runs (243 atoms): 1,167 to 7,077 s each on 16 vCPUs (AMD EPYC).", "r²SCAN relaxation of the stack in our DFT code, 10 runs (243 atoms): 232 to 1,166 s each on 16 vCPUs (Intel Xeon)."]}